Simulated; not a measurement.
{"material": "amorphous SnO₂ on GaN", "family": "amorphous insulators on GaN and silicon carbide", "design": {"channel": "GaN", "host": "Sn", "guest": null, "share": 0.5, "nitrogen": 0}, "what": "one periodic stack of amorphous SnO₂ and GaN(0001), with two interfaces", "formula": "Ga120Sn38H18N120O85", "method": "Quenched from the melt with the learned potential PET-MAD, and partly relaxed in r²SCAN with the channel's inner planes held. The barriers use this stack's line-up, HSE06 edges for the channel, and dielectric-dependent PBE0 edges for the vibrating glass. The channel is two mirrored halves, whose backs are capped with hydrogen and face each other across a gap.", "check_against_measurements": {"summary": "Barriers for holes were compared with 18 photoemission values from three groups, mostly of simple oxides on GaN. A change of insulator within one group's values was 0.63 eV off, against 1.03 eV for predicting no change, but among the metal oxides alone it was hardly better than predicting no change. Barriers for electrons failed the same check (1.6 eV off, no better than no change), and oxynitrides, the interface's own dipole and the other properties are unchecked.", "properties": {"barrier for holes": {"bar": "missed, with an error in a change of 0.63 eV, where 0.5 was allowed and predicting no change gives 1.03", "least_change_taken_as_resolved": "0.65 eV"}}, "failed": {"barrier for electrons": "an error in a change of 1.63 eV, against a bar of 0.50 and 1.60 for predicting no change"}}, "known_limit": "Against 12 measured cases on GaN and SiC, ten of this method's conduction edges were within about 0.8 eV, as often high as low. MgO's was about 3 eV too low, and that of an oxide of Al and Ti 1.5 eV too high. So a change in the barrier for electrons between insulators was no better than predicting none.", "caveats": ["By our own rule, a cell is partly crystallised if its cations' strongest Bragg peak is over half a perfect crystal's. Glassy ones have 0.15 to 0.4 of it, and some lie between.", "The hybrid's gaps of these glasses can miss those of real films by about 2 eV either way. Silica's is 9.9 eV against a measured 8.9 (Afanas'ev and Stesmans, 2000), and MgO's barriers on GaN are 2.3 eV for holes and 0.1 for electrons, against a measured 1.2 and 2.8 (Supardan and colleagues, 2019)."], "quench_ps": 13.8, "partly_crystallised": false, "strongest_bragg_peak_of_the_cations": 0.351, "barriers_ev": {"electrons": -1.158, "holes": 0.892}, "r2scan_gap_at_one_k_point_ev": 1.534, "largest_force_left_ev_angstrom": 0.041, "structure_from_learned_potential": {"lattice_angstrom": [[9.567, 5.524, 0.0], [-9.567, 5.524, 0.0], [0.0, 0.0, 46.474]], "sites_fractional": [["Ga", 0.9928, 0.5018, 0.6038], ["Ga", 0.1548, 0.8269, 0.6039], ["Ga", 0.9905, 0.9965, 0.6048], ["Ga", 0.1588, 0.3344, 0.6063], ["Ga", 0.3242, 0.6668, 0.6048], ["Ga", 0.3229, 0.1579, 0.6018], ["Ga", 0.4889, 0.4905, 0.6035], ["Ga", 0.6554, 0.824, 0.6031], ["Ga", 0.4949, 0.9939, 0.6022], ["Ga", 0.6567, 0.3284, 0.6025], ["Ga", 0.8202, 0.6612, 0.6058], ["Ga", 0.8294, 0.1678, 0.6024], ["N", 0.1578, 0.6644, 0.5894], ["N", 0.3255, 0.9916, 0.5898], ["N", 0.1573, 0.1649, 0.5908], ["N", 0.326, 0.4991, 0.591], ["N", 0.4933, 0.8276, 0.5887], ["N", 0.4892, 0.3258, 0.5889], ["N", 0.6552, 0.6585, 0.5894], ["N", 0.8245, 0.9958, 0.5909], ["N", 0.6613, 0.1638, 0.589], ["N", 0.8242, 0.4965, 0.5903], ["N", 0.9882, 0.8299, 0.5902], ["N", 0.9949, 0.3355, 0.5898], ["Ga", 0.1659, 0.6666, 0.548], ["Ga", 0.3322, 0.9983, 0.5478], ["Ga", 0.1648, 0.1669, 0.5485], ["Ga", 0.3324, 0.5001, 0.5488], ["Ga", 0.4991, 0.832, 0.5476], ["Ga", 0.499, 0.333, 0.5474], ["Ga", 0.6657, 0.6655, 0.548], ["Ga", 0.8324, 0.9991, 0.5483], ["Ga", 0.6662, 0.1664, 0.5475], ["Ga", 0.8326, 0.5001, 0.5484], ["Ga", 0.998, 0.8327, 0.5485], ["Ga", 0.0002, 0.3343, 0.5481], ["N", 0.0, 0.5, 0.5341], ["N", 0.1667, 0.8333, 0.5341], ["N", 0.0, 0.0, 0.5341], ["N", 0.1667, 0.3333, 0.5341], ["N", 0.3333, 0.6667, 0.5341], ["N", 0.3333, 0.1667, 0.5341], ["N", 0.5, 0.5, 0.5341], ["N", 0.6667, 0.8333, 0.5341], ["N", 0.5, 0.0, 0.5341], ["N", 0.6667, 0.3333, 0.5341], ["N", 0.8333, 0.6667, 0.5341], ["N", 0.8333, 0.1667, 0.5341], ["Ga", 0.0, 0.5, 0.492], ["Ga", 0.1667, 0.8333, 0.492], ["Ga", 0.0, 0.0, 0.492], ["Ga", 0.1667, 0.3333, 0.492], ["Ga", 0.3333, 0.6667, 0.492], ["Ga", 0.3333, 0.1667, 0.492], ["Ga", 0.5, 0.5, 0.492], ["Ga", 0.6667, 0.8333, 0.492], ["Ga", 0.5, 0.0, 0.492], ["Ga", 0.6667, 0.3333, 0.492], ["Ga", 0.8333, 0.6667, 0.492], ["Ga", 0.8333, 0.1667, 0.492], ["N", 0.1667, 0.6667, 0.4782], ["N", 0.3333, 1.0, 0.4782], ["N", 0.1667, 0.1667, 0.4782], ["N", 0.3333, 0.5, 0.4782], ["N", 0.5, 0.8333, 0.4782], ["N", 0.5, 0.3333, 0.4782], ["N", 0.6667, 0.6667, 0.4782], ["N", 0.8333, 1.0, 0.4782], ["N", 0.6667, 0.1667, 0.4782], ["N", 0.8333, 0.5, 0.4782], ["N", 0.0, 0.8333, 0.4782], ["N", 1.0, 0.3333, 0.4782], ["Ga", 0.1667, 0.6667, 0.4361], ["Ga", 0.3333, 1.0, 0.4361], ["Ga", 0.1667, 0.1667, 0.4361], ["Ga", 0.3333, 0.5, 0.4361], ["Ga", 0.5, 0.8333, 0.4361], ["Ga", 0.5, 0.3333, 0.4361], ["Ga", 0.6667, 0.6667, 0.4361], ["Ga", 0.8333, 1.0, 0.4361], ["Ga", 0.6667, 0.1667, 0.4361], ["Ga", 0.8333, 0.5, 0.4361], ["Ga", 0.0, 0.8333, 0.4361], ["Ga", 1.0, 0.3333, 0.4361], ["N", 0.0, 0.5, 0.4223], ["N", 0.1667, 0.8333, 0.4223], ["N", 0.0, 0.0, 0.4223], ["N", 0.1667, 0.3333, 0.4223], ["N", 0.3333, 0.6667, 0.4223], ["N", 0.3333, 0.1667, 0.4223], ["N", 0.5, 0.5, 0.4223], ["N", 0.6667, 0.8333, 0.4223], ["N", 0.5, 0.0, 0.4223], ["N", 0.6667, 0.3333, 0.4223], ["N", 0.8333, 0.6667, 0.4223], ["N", 0.8333, 0.1667, 0.4223], ["Ga", 0.0, 0.5, 0.3802], ["Ga", 0.1667, 0.8333, 0.3802], ["Ga", 0.0, 0.0, 0.3802], ["Ga", 0.1667, 0.3333, 0.3802], ["Ga", 0.3333, 0.6667, 0.3802], ["Ga", 0.3333, 0.1667, 0.3802], ["Ga", 0.5, 0.5, 0.3802], ["Ga", 0.6667, 0.8333, 0.3802], ["Ga", 0.5, 0.0, 0.3802], ["Ga", 0.6667, 0.3333, 0.3802], ["Ga", 0.8333, 0.6667, 0.3802], ["Ga", 0.8333, 0.1667, 0.3802], ["N", 0.1667, 0.6667, 0.3664], ["N", 0.3333, 1.0, 0.3664], ["N", 0.1667, 0.1667, 0.3664], ["N", 0.3333, 0.5, 0.3664], ["N", 0.5, 0.8333, 0.3664], ["N", 0.5, 0.3333, 0.3664], ["N", 0.6667, 0.6667, 0.3664], ["N", 0.8333, 1.0, 0.3664], ["N", 0.6667, 0.1667, 0.3664], ["N", 0.8333, 0.5, 0.3664], ["N", 0.0, 0.8333, 0.3664], ["N", 1.0, 0.3333, 0.3664], ["H", 0.3333, 1.0, 0.3445], ["H", 0.1667, 0.1667, 0.3445], ["H", 0.3333, 0.5, 0.3445], ["H", 0.5, 0.8333, 0.3445], ["H", 0.6667, 0.6667, 0.3445], ["H", 0.6667, 0.1667, 0.3445], ["H", 0.8333, 0.5, 0.3445], ["H", 0.0, 0.8333, 0.3445], ["H", 1.0, 0.3333, 0.3445], ["Ga", 0.0037, 0.501, 0.9996], ["Ga", 0.1689, 0.834, 0.0002], ["Ga", 0.0031, 0.0041, 0.0001], ["Ga", 0.172, 0.3375, 0.9994], ["Ga", 0.338, 0.6724, 0.9994], ["Ga", 0.3342, 0.1672, 0.0002], ["Ga", 0.5016, 0.5032, 0.9996], ["Ga", 0.673, 0.8385, 0.9995], ["Ga", 0.5037, 0.001, 0.9999], ["Ga", 0.6689, 0.3341, 0.0002], ["Ga", 0.8348, 0.6675, 0.0005], ["Ga", 0.8387, 0.1717, 0.9989], ["N", 0.1676, 0.6681, 0.0138], ["N", 0.335, 0.0005, 0.0137], ["N", 0.1697, 0.1686, 0.014], ["N", 0.3381, 0.5058, 0.0137], ["N", 0.506, 0.8375, 0.014], ["N", 0.5015, 0.3346, 0.0133], ["N", 0.6688, 0.6677, 0.0137], ["N", 0.8391, 0.0063, 0.014], ["N", 0.6686, 0.1683, 0.0136], ["N", 0.835, 0.5005, 0.0136], ["N", 0.0018, 0.8346, 0.0136], ["N", 0.0057, 0.3377, 0.0138], ["Ga", 0.1667, 0.6665, 0.0556], ["Ga", 0.3337, 0.0, 0.0556], ["Ga", 0.1669, 0.167, 0.0556], ["Ga", 0.3339, 0.5009, 0.0554], ["Ga", 0.501, 0.8338, 0.0555], ["Ga", 0.5002, 0.3335, 0.0555], ["Ga", 0.6665, 0.6668, 0.0555], ["Ga", 0.8342, 0.0012, 0.0555], ["Ga", 0.6672, 0.1666, 0.0555], ["Ga", 0.8337, 0.4999, 0.0556], ["Ga", 0.0003, 0.8336, 0.0556], ["Ga", 0.001, 0.3338, 0.0554], ["N", 0.0, 0.5, 0.0697], ["N", 0.1667, 0.8333, 0.0697], ["N", 0.0, 0.0, 0.0697], ["N", 0.1667, 0.3333, 0.0697], ["N", 0.3333, 0.6667, 0.0697], ["N", 0.3333, 0.1667, 0.0697], ["N", 0.5, 0.5, 0.0697], ["N", 0.6667, 0.8333, 0.0697], ["N", 0.5, 0.0, 0.0697], ["N", 0.6667, 0.3333, 0.0697], ["N", 0.8333, 0.6667, 0.0697], ["N", 0.8333, 0.1667, 0.0697], ["Ga", 0.0, 0.5, 0.1118], ["Ga", 0.1667, 0.8333, 0.1118], ["Ga", 0.0, 0.0, 0.1118], ["Ga", 0.1667, 0.3333, 0.1118], ["Ga", 0.3333, 0.6667, 0.1118], ["Ga", 0.3333, 0.1667, 0.1118], ["Ga", 0.5, 0.5, 0.1118], ["Ga", 0.6667, 0.8333, 0.1118], ["Ga", 0.5, 0.0, 0.1118], ["Ga", 0.6667, 0.3333, 0.1118], ["Ga", 0.8333, 0.6667, 0.1118], ["Ga", 0.8333, 0.1667, 0.1118], ["N", 0.1667, 0.6667, 0.1255], ["N", 0.3333, 1.0, 0.1255], ["N", 0.1667, 0.1667, 0.1255], ["N", 0.3333, 0.5, 0.1255], ["N", 0.5, 0.8333, 0.1255], ["N", 0.5, 0.3333, 0.1255], ["N", 0.6667, 0.6667, 0.1255], ["N", 0.8333, 1.0, 0.1255], ["N", 0.6667, 0.1667, 0.1255], ["N", 0.8333, 0.5, 0.1255], ["N", 0.0, 0.8333, 0.1255], ["N", 1.0, 0.3333, 0.1255], ["Ga", 0.1667, 0.6667, 0.1677], ["Ga", 0.3333, 1.0, 0.1677], ["Ga", 0.1667, 0.1667, 0.1677], ["Ga", 0.3333, 0.5, 0.1677], ["Ga", 0.5, 0.8333, 0.1677], ["Ga", 0.5, 0.3333, 0.1677], ["Ga", 0.6667, 0.6667, 0.1677], ["Ga", 0.8333, 1.0, 0.1677], ["Ga", 0.6667, 0.1667, 0.1677], ["Ga", 0.8333, 0.5, 0.1677], ["Ga", 0.0, 0.8333, 0.1677], ["Ga", 1.0, 0.3333, 0.1677], ["N", 0.0, 0.5, 0.1814], ["N", 0.1667, 0.8333, 0.1814], ["N", 0.0, 0.0, 0.1814], ["N", 0.1667, 0.3333, 0.1814], ["N", 0.3333, 0.6667, 0.1814], ["N", 0.3333, 0.1667, 0.1814], ["N", 0.5, 0.5, 0.1814], ["N", 0.6667, 0.8333, 0.1814], ["N", 0.5, 0.0, 0.1814], ["N", 0.6667, 0.3333, 0.1814], ["N", 0.8333, 0.6667, 0.1814], ["N", 0.8333, 0.1667, 0.1814], ["Ga", 0.0, 0.5, 0.2235], ["Ga", 0.1667, 0.8333, 0.2235], ["Ga", 0.0, 0.0, 0.2235], ["Ga", 0.1667, 0.3333, 0.2235], ["Ga", 0.3333, 0.6667, 0.2235], ["Ga", 0.3333, 0.1667, 0.2235], ["Ga", 0.5, 0.5, 0.2235], ["Ga", 0.6667, 0.8333, 0.2235], ["Ga", 0.5, 0.0, 0.2235], ["Ga", 0.6667, 0.3333, 0.2235], ["Ga", 0.8333, 0.6667, 0.2235], ["Ga", 0.8333, 0.1667, 0.2235], ["N", 0.1667, 0.6667, 0.2373], ["N", 0.3333, 1.0, 0.2373], ["N", 0.1667, 0.1667, 0.2373], ["N", 0.3333, 0.5, 0.2373], ["N", 0.5, 0.8333, 0.2373], ["N", 0.5, 0.3333, 0.2373], ["N", 0.6667, 0.6667, 0.2373], ["N", 0.8333, 1.0, 0.2373], ["N", 0.6667, 0.1667, 0.2373], ["N", 0.8333, 0.5, 0.2373], ["N", 0.0, 0.8333, 0.2373], ["N", 1.0, 0.3333, 0.2373], ["H", 0.3333, 1.0, 0.2593], ["H", 0.1667, 0.1667, 0.2593], ["H", 0.3333, 0.5, 0.2593], ["H", 0.5, 0.8333, 0.2593], ["H", 0.6667, 0.6667, 0.2593], ["H", 0.6667, 0.1667, 0.2593], ["H", 0.8333, 0.5, 0.2593], ["H", 0.0, 0.8333, 0.2593], ["H", 1.0, 0.3333, 0.2593], ["Sn", 0.3597, 0.8325, 0.9338], ["Sn", 0.7321, 0.7584, 0.8293], ["O", 0.4921, 0.1238, 0.6866], ["O", 0.018, 0.9985, 0.7015], ["O", 0.3346, 0.1612, 0.9595], ["O", 0.2781, 0.1936, 0.6916], ["O", 0.8624, 0.1588, 0.8629], ["O", 0.9764, 0.2055, 0.6928], ["O", 0.168, 0.8343, 0.959], ["O", 0.3338, 0.4753, 0.8117], ["Sn", 0.4009, 0.4137, 0.8467], ["Sn", 0.0086, 0.6698, 0.9349], ["O", 0.1796, 0.8678, 0.6953], ["O", 0.3353, 0.5344, 0.9139], ["O", 0.8489, 0.9444, 0.8096], ["O", 0.4718, 0.6739, 0.7498], ["O", 0.7058, 0.3923, 0.7881], ["O", 0.3395, 0.6931, 0.9612], ["O", 0.477, 0.4523, 0.6432], ["Sn", 0.8366, 0.8649, 0.9351], ["O", 0.7609, 0.7869, 0.6925], ["Sn", 0.2278, 0.3358, 0.7781], ["O", 0.5903, 0.5364, 0.8259], ["O", 0.387, 0.2332, 0.8432], ["O", 0.6654, 0.8188, 0.8644], ["O", 0.1474, 0.1594, 0.8042], ["Sn", 0.8521, 0.7573, 0.7272], ["O", 0.6118, 0.2804, 0.6408], ["O", 0.5075, 0.5022, 0.8808], ["Sn", 0.0776, 0.6809, 0.6758], ["Sn", 0.1728, 0.0131, 0.9336], ["O", 0.9882, 0.0006, 0.6457], ["O", 0.8425, 0.1903, 0.6424], ["O", 0.4145, 0.3549, 0.7702], ["O", 0.6953, 0.8525, 0.9615], ["O", 0.3396, 0.9985, 0.9158], ["Sn", 0.6271, 0.6178, 0.6677], ["O", 0.6819, 0.1795, 0.912], ["O", 0.994, 0.5203, 0.6441], ["Sn", 0.6693, 0.5077, 0.9338], ["O", 0.5576, 0.8396, 0.8099], ["O", 0.8151, 0.9067, 0.7482], ["O", 0.5342, 0.9883, 0.6405], ["O", 0.903, 0.6311, 0.7007], ["Sn", 0.4561, 0.0148, 0.7244], ["O", 0.2747, 0.7604, 0.8055], ["O", 0.0124, 0.9917, 0.9602], ["Sn", 0.8616, 0.3299, 0.9332], ["O", 0.2338, 0.4098, 0.7331], ["O", 0.0829, 0.5705, 0.8494], ["O", 0.6363, 0.7914, 0.6429], ["Sn", 0.1523, 0.9943, 0.6693], ["O", 0.1063, 0.432, 0.7906], ["O", 0.8144, 0.226, 0.7895], ["O", 0.5376, 0.011, 0.8625], ["O", 0.1756, 0.6852, 0.9109], ["Sn", 0.3174, 0.6231, 0.7217], ["Sn", 0.0294, 0.1713, 0.8816], ["Sn", 0.1772, 0.5228, 0.8875], ["O", 0.8362, 0.6635, 0.9597], ["O", 0.5825, 0.9942, 0.7552], ["Sn", 0.1385, 0.2175, 0.7141], ["O", 0.4629, 0.6372, 0.6866], ["O", 0.6885, 0.6843, 0.9155], ["O", 0.8563, 0.0149, 0.9079], ["Sn", 0.1683, 0.8003, 0.7682], ["O", 0.7843, 0.6364, 0.6437], ["O", 0.0675, 0.0341, 0.8624], ["Sn", 0.8573, 0.9935, 0.6784], ["O", 0.6911, 0.7065, 0.7857], ["O", 0.1899, 0.3617, 0.8641], ["O", 0.1114, 0.8224, 0.6426], ["O", 0.1889, 0.3405, 0.9612], ["O", 0.3159, 0.7137, 0.642], ["O", 0.0073, 0.6315, 0.794], ["Sn", 0.6673, 0.1578, 0.6643], ["Sn", 0.3309, 0.3644, 0.9338], ["O", 0.5226, 0.8488, 0.9092], ["Sn", 0.6228, 0.8397, 0.7693], ["Sn", 0.6024, 0.4986, 0.7821], ["Sn", 0.4873, 0.8136, 0.6659], ["O", 0.5964, 0.227, 0.7376], ["O", 0.5072, 0.4918, 0.9595], ["Sn", 0.0057, 0.3685, 0.6672], ["O", 0.3472, 0.6454, 0.8601], ["O", 0.7167, 0.5617, 0.7425], ["Sn", 0.7521, 0.4244, 0.7175], ["O", 0.1875, 0.1843, 0.9121], ["O", 0.0026, 0.8385, 0.9165], ["O", 0.1107, 0.9051, 0.8029], ["O", 0.6797, 0.9951, 0.6849], ["O", 0.8391, 0.5008, 0.9155], ["O", 0.9064, 0.4316, 0.7397], ["O", 0.9909, 0.5066, 0.9596], ["Sn", 0.5202, 0.6785, 0.892], ["O", 0.017, 0.354, 0.9063], ["O", 0.1466, 0.3477, 0.6448], ["Sn", 0.0532, 0.7337, 0.8338], ["Sn", 0.9903, 0.9852, 0.7801], ["Sn", 0.9201, 0.4286, 0.7811], ["Sn", 0.4406, 0.9176, 0.8279], ["Sn", 0.4595, 0.282, 0.667], ["O", 0.1419, 0.5483, 0.6911], ["Sn", 0.6235, 0.1793, 0.779], ["O", 0.4986, 0.3302, 0.9177], ["O", 0.3091, 0.9831, 0.7515], ["O", 0.3087, 0.1295, 0.6415], ["Sn", 0.2285, 0.5726, 0.8215], ["O", 0.4629, 0.0756, 0.8043], ["O", 0.0851, 0.1609, 0.7542], ["Sn", 0.5142, 0.1668, 0.9341], ["O", 0.4055, 0.8319, 0.7037], ["O", 0.2406, 0.9002, 0.848], ["O", 0.8098, 0.3294, 0.6859], ["O", 0.8484, 0.192, 0.9606], ["Sn", 0.2121, 0.0647, 0.8344], ["O", 0.1927, 0.6644, 0.746], ["O", 0.6024, 0.4401, 0.6913], ["O", 0.8754, 0.7131, 0.8447], ["Sn", 0.6947, 0.0214, 0.8841], ["O", 0.0135, 0.8416, 0.7536], ["O", 0.6698, 0.3347, 0.9591], ["O", 0.4916, 0.0059, 0.9599]]}, "structure_after_r2scan": {"lattice_angstrom": [[9.567, 5.524, 0.0], [-9.567, 5.524, 0.0], [0.0, 0.0, 46.474]], "sites_fractional": [["Ga", 0.9985, 0.5022, 0.6038], ["Ga", 0.1599, 0.83, 0.6026], ["Ga", 0.9961, 0.9976, 0.6046], ["Ga", 0.1649, 0.3349, 0.6059], ["Ga", 0.3274, 0.6691, 0.6055], ["Ga", 0.3296, 0.1605, 0.6017], ["Ga", 0.4949, 0.4924, 0.604], ["Ga", 0.6607, 0.8246, 0.6027], ["Ga", 0.5008, 0.996, 0.6024], ["Ga", 0.6628, 0.3297, 0.6023], ["Ga", 0.8265, 0.6628, 0.6053], ["Ga", 0.8361, 0.1688, 0.6021], ["N", 0.1632, 0.6662, 0.5895], ["N", 0.3318, 0.9943, 0.5897], ["N", 0.163, 0.1657, 0.5908], ["N", 0.3319, 0.502, 0.5916], ["N", 0.4967, 0.8282, 0.5893], ["N", 0.4953, 0.3281, 0.5891], ["N", 0.6602, 0.6591, 0.5894], ["N", 0.8296, 0.9964, 0.5909], ["N", 0.6669, 0.1647, 0.5891], ["N", 0.8303, 0.4977, 0.5904], ["N", 0.9929, 0.8314, 0.5899], ["N", 0.0011, 0.3366, 0.5897], ["Ga", 0.1667, 0.6665, 0.5478], ["Ga", 0.3333, 0.9989, 0.5476], ["Ga", 0.1656, 0.167, 0.5483], ["Ga", 0.3332, 0.5008, 0.549], ["Ga", 0.4992, 0.832, 0.5478], ["Ga", 0.4996, 0.3333, 0.5474], ["Ga", 0.666, 0.6653, 0.5479], ["Ga", 0.833, 0.9992, 0.5482], ["Ga", 0.6668, 0.1665, 0.5475], ["Ga", 0.8335, 0.5004, 0.5482], ["Ga", 0.9984, 0.8329, 0.5481], ["Ga", 0.001, 0.3346, 0.548], ["N", 0.0, 0.5, 0.5341], ["N", 0.1667, 0.8333, 0.5341], ["N", 0.0, 0.0, 0.5341], ["N", 0.1667, 0.3333, 0.5341], ["N", 0.3333, 0.6667, 0.5341], ["N", 0.3333, 0.1667, 0.5341], ["N", 0.5, 0.5, 0.5341], ["N", 0.6667, 0.8333, 0.5341], ["N", 0.5, 0.0, 0.5341], ["N", 0.6667, 0.3333, 0.5341], ["N", 0.8333, 0.6667, 0.5341], ["N", 0.8333, 0.1667, 0.5341], ["Ga", 0.0, 0.5, 0.492], ["Ga", 0.1667, 0.8333, 0.492], ["Ga", 0.0, 0.0, 0.492], ["Ga", 0.1667, 0.3333, 0.492], ["Ga", 0.3333, 0.6667, 0.492], ["Ga", 0.3333, 0.1667, 0.492], ["Ga", 0.5, 0.5, 0.492], ["Ga", 0.6667, 0.8333, 0.492], ["Ga", 0.5, 0.0, 0.492], ["Ga", 0.6667, 0.3333, 0.492], ["Ga", 0.8333, 0.6667, 0.492], ["Ga", 0.8333, 0.1667, 0.492], ["N", 0.1667, 0.6667, 0.4782], ["N", 0.3333, 1.0, 0.4782], ["N", 0.1667, 0.1667, 0.4782], ["N", 0.3333, 0.5, 0.4782], ["N", 0.5, 0.8333, 0.4782], ["N", 0.5, 0.3333, 0.4782], ["N", 0.6667, 0.6667, 0.4782], ["N", 0.8333, 1.0, 0.4782], ["N", 0.6667, 0.1667, 0.4782], ["N", 0.8333, 0.5, 0.4782], ["N", 0.0, 0.8333, 0.4782], ["N", 1.0, 0.3333, 0.4782], ["Ga", 0.1667, 0.6667, 0.4361], ["Ga", 0.3333, 1.0, 0.4361], ["Ga", 0.1667, 0.1667, 0.4361], ["Ga", 0.3333, 0.5, 0.4361], ["Ga", 0.5, 0.8333, 0.4361], ["Ga", 0.5, 0.3333, 0.4361], ["Ga", 0.6667, 0.6667, 0.4361], ["Ga", 0.8333, 1.0, 0.4361], ["Ga", 0.6667, 0.1667, 0.4361], ["Ga", 0.8333, 0.5, 0.4361], ["Ga", 0.0, 0.8333, 0.4361], ["Ga", 1.0, 0.3333, 0.4361], ["N", 0.0, 0.5, 0.4223], ["N", 0.1667, 0.8333, 0.4223], ["N", 0.0, 0.0, 0.4223], ["N", 0.1667, 0.3333, 0.4223], ["N", 0.3333, 0.6667, 0.4223], ["N", 0.3333, 0.1667, 0.4223], ["N", 0.5, 0.5, 0.4223], ["N", 0.6667, 0.8333, 0.4223], ["N", 0.5, 0.0, 0.4223], ["N", 0.6667, 0.3333, 0.4223], ["N", 0.8333, 0.6667, 0.4223], ["N", 0.8333, 0.1667, 0.4223], ["Ga", 0.0, 0.5, 0.3802], ["Ga", 0.1667, 0.8333, 0.3802], ["Ga", 0.0, 0.0, 0.3802], ["Ga", 0.1667, 0.3333, 0.3802], ["Ga", 0.3333, 0.6667, 0.3802], ["Ga", 0.3333, 0.1667, 0.3802], ["Ga", 0.5, 0.5, 0.3802], ["Ga", 0.6667, 0.8333, 0.3802], ["Ga", 0.5, 0.0, 0.3802], ["Ga", 0.6667, 0.3333, 0.3802], ["Ga", 0.8333, 0.6667, 0.3802], ["Ga", 0.8333, 0.1667, 0.3802], ["N", 0.1667, 0.6667, 0.3664], ["N", 0.3333, 1.0, 0.3664], ["N", 0.1667, 0.1667, 0.3664], ["N", 0.3333, 0.5, 0.3664], ["N", 0.5, 0.8333, 0.3664], ["N", 0.5, 0.3333, 0.3664], ["N", 0.6667, 0.6667, 0.3664], ["N", 0.8333, 1.0, 0.3664], ["N", 0.6667, 0.1667, 0.3664], ["N", 0.8333, 0.5, 0.3664], ["N", 0.0, 0.8333, 0.3664], ["N", 1.0, 0.3333, 0.3664], ["H", 0.3333, 1.0, 0.3445], ["H", 0.1667, 0.1667, 0.3445], ["H", 0.3333, 0.5, 0.3445], ["H", 0.5, 0.8333, 0.3445], ["H", 0.6667, 0.6667, 0.3445], ["H", 0.6667, 0.1667, 0.3445], ["H", 0.8333, 0.5, 0.3445], ["H", 0.0, 0.8333, 0.3445], ["H", 1.0, 0.3333, 0.3445], ["Ga", 0.0045, 0.5018, 0.0002], ["Ga", 0.1693, 0.8348, 0.0005], ["Ga", 0.0035, 0.0044, 0.0002], ["Ga", 0.1724, 0.338, 0.9998], ["Ga", 0.3386, 0.6727, 0.9995], ["Ga", 0.3346, 0.1678, 0.0005], ["Ga", 0.5026, 0.5038, 0.0002], ["Ga", 0.6734, 0.8385, 0.9999], ["Ga", 0.5045, 0.0018, 0.0003], ["Ga", 0.6695, 0.3345, 0.0006], ["Ga", 0.8352, 0.668, 0.001], ["Ga", 0.839, 0.1719, 0.9994], ["N", 0.1688, 0.6692, 0.0138], ["N", 0.3357, 0.0013, 0.0136], ["N", 0.1701, 0.1686, 0.014], ["N", 0.339, 0.5065, 0.0138], ["N", 0.5064, 0.838, 0.0139], ["N", 0.502, 0.3346, 0.0135], ["N", 0.6696, 0.6681, 0.0139], ["N", 0.8397, 0.0065, 0.014], ["N", 0.6693, 0.169, 0.0138], ["N", 0.8356, 0.501, 0.0137], ["N", 0.0023, 0.835, 0.0136], ["N", 0.0061, 0.3381, 0.0139], ["Ga", 0.167, 0.6667, 0.0557], ["Ga", 0.3337, 0.0002, 0.0558], ["Ga", 0.1669, 0.167, 0.0558], ["Ga", 0.334, 0.5011, 0.0556], ["Ga", 0.5009, 0.8338, 0.0556], ["Ga", 0.5002, 0.3335, 0.0557], ["Ga", 0.6667, 0.6669, 0.0558], ["Ga", 0.8342, 0.0012, 0.0556], ["Ga", 0.6671, 0.1667, 0.0557], ["Ga", 0.8338, 0.5001, 0.0559], ["Ga", 0.0004, 0.8337, 0.0558], ["Ga", 0.0009, 0.3338, 0.0556], ["N", 0.0, 0.5, 0.0697], ["N", 0.1667, 0.8333, 0.0697], ["N", 0.0, 0.0, 0.0697], ["N", 0.1667, 0.3333, 0.0697], ["N", 0.3333, 0.6667, 0.0697], ["N", 0.3333, 0.1667, 0.0697], ["N", 0.5, 0.5, 0.0697], ["N", 0.6667, 0.8333, 0.0697], ["N", 0.5, 0.0, 0.0697], ["N", 0.6667, 0.3333, 0.0697], ["N", 0.8333, 0.6667, 0.0697], ["N", 0.8333, 0.1667, 0.0697], ["Ga", 0.0, 0.5, 0.1118], ["Ga", 0.1667, 0.8333, 0.1118], ["Ga", 0.0, 0.0, 0.1118], ["Ga", 0.1667, 0.3333, 0.1118], ["Ga", 0.3333, 0.6667, 0.1118], ["Ga", 0.3333, 0.1667, 0.1118], ["Ga", 0.5, 0.5, 0.1118], ["Ga", 0.6667, 0.8333, 0.1118], ["Ga", 0.5, 0.0, 0.1118], ["Ga", 0.6667, 0.3333, 0.1118], ["Ga", 0.8333, 0.6667, 0.1118], ["Ga", 0.8333, 0.1667, 0.1118], ["N", 0.1667, 0.6667, 0.1255], ["N", 0.3333, 1.0, 0.1255], ["N", 0.1667, 0.1667, 0.1255], ["N", 0.3333, 0.5, 0.1255], ["N", 0.5, 0.8333, 0.1255], ["N", 0.5, 0.3333, 0.1255], ["N", 0.6667, 0.6667, 0.1255], ["N", 0.8333, 1.0, 0.1255], ["N", 0.6667, 0.1667, 0.1255], ["N", 0.8333, 0.5, 0.1255], ["N", 0.0, 0.8333, 0.1255], ["N", 1.0, 0.3333, 0.1255], ["Ga", 0.1667, 0.6667, 0.1677], ["Ga", 0.3333, 1.0, 0.1677], ["Ga", 0.1667, 0.1667, 0.1677], ["Ga", 0.3333, 0.5, 0.1677], ["Ga", 0.5, 0.8333, 0.1677], ["Ga", 0.5, 0.3333, 0.1677], ["Ga", 0.6667, 0.6667, 0.1677], ["Ga", 0.8333, 1.0, 0.1677], ["Ga", 0.6667, 0.1667, 0.1677], ["Ga", 0.8333, 0.5, 0.1677], ["Ga", 0.0, 0.8333, 0.1677], ["Ga", 1.0, 0.3333, 0.1677], ["N", 0.0, 0.5, 0.1814], ["N", 0.1667, 0.8333, 0.1814], ["N", 0.0, 0.0, 0.1814], ["N", 0.1667, 0.3333, 0.1814], ["N", 0.3333, 0.6667, 0.1814], ["N", 0.3333, 0.1667, 0.1814], ["N", 0.5, 0.5, 0.1814], ["N", 0.6667, 0.8333, 0.1814], ["N", 0.5, 0.0, 0.1814], ["N", 0.6667, 0.3333, 0.1814], ["N", 0.8333, 0.6667, 0.1814], ["N", 0.8333, 0.1667, 0.1814], ["Ga", 0.0, 0.5, 0.2235], ["Ga", 0.1667, 0.8333, 0.2235], ["Ga", 0.0, 0.0, 0.2235], ["Ga", 0.1667, 0.3333, 0.2235], ["Ga", 0.3333, 0.6667, 0.2235], ["Ga", 0.3333, 0.1667, 0.2235], ["Ga", 0.5, 0.5, 0.2235], ["Ga", 0.6667, 0.8333, 0.2235], ["Ga", 0.5, 0.0, 0.2235], ["Ga", 0.6667, 0.3333, 0.2235], ["Ga", 0.8333, 0.6667, 0.2235], ["Ga", 0.8333, 0.1667, 0.2235], ["N", 0.1667, 0.6667, 0.2373], ["N", 0.3333, 1.0, 0.2373], ["N", 0.1667, 0.1667, 0.2373], ["N", 0.3333, 0.5, 0.2373], ["N", 0.5, 0.8333, 0.2373], ["N", 0.5, 0.3333, 0.2373], ["N", 0.6667, 0.6667, 0.2373], ["N", 0.8333, 1.0, 0.2373], ["N", 0.6667, 0.1667, 0.2373], ["N", 0.8333, 0.5, 0.2373], ["N", 0.0, 0.8333, 0.2373], ["N", 1.0, 0.3333, 0.2373], ["H", 0.3333, 1.0, 0.2593], ["H", 0.1667, 0.1667, 0.2593], ["H", 0.3333, 0.5, 0.2593], ["H", 0.5, 0.8333, 0.2593], ["H", 0.6667, 0.6667, 0.2593], ["H", 0.6667, 0.1667, 0.2593], ["H", 0.8333, 0.5, 0.2593], ["H", 0.0, 0.8333, 0.2593], ["H", 1.0, 0.3333, 0.2593], ["Sn", 0.3654, 0.8358, 0.9341], ["Sn", 0.7612, 0.7772, 0.8281], ["O", 0.5163, 0.132, 0.6873], ["O", 0.0405, 0.9945, 0.7012], ["O", 0.3354, 0.164, 0.9594], ["O", 0.3002, 0.1993, 0.6919], ["O", 0.8534, 0.1589, 0.8636], ["O", 0.0005, 0.2073, 0.6937], ["O", 0.1687, 0.8366, 0.9593], ["O", 0.3666, 0.4736, 0.8157], ["Sn", 0.4694, 0.4097, 0.8421], ["Sn", 0.0098, 0.6722, 0.9357], ["O", 0.219, 0.8807, 0.6931], ["O", 0.3427, 0.5295, 0.9135], ["O", 0.8948, 0.9584, 0.8087], ["O", 0.5062, 0.6775, 0.7486], ["O", 0.7524, 0.3991, 0.7863], ["O", 0.3402, 0.6932, 0.9612], ["O", 0.494, 0.4564, 0.6439], ["Sn", 0.837, 0.8651, 0.935], ["O", 0.7821, 0.7906, 0.6928], ["Sn", 0.2688, 0.3438, 0.7797], ["O", 0.6458, 0.5376, 0.8233], ["O", 0.4072, 0.2156, 0.8472], ["O", 0.674, 0.818, 0.8631], ["O", 0.1871, 0.1657, 0.8049], ["Sn", 0.9051, 0.7748, 0.7238], ["O", 0.6309, 0.2866, 0.6412], ["O", 0.5189, 0.5042, 0.878], ["Sn", 0.1256, 0.6932, 0.6729], ["Sn", 0.1724, 0.0149, 0.9332], ["O", 0.004, 0.0053, 0.6458], ["O", 0.8592, 0.1938, 0.6421], ["O", 0.4578, 0.3676, 0.7726], ["O", 0.695, 0.8471, 0.9618], ["O", 0.3412, 0.0004, 0.9161], ["Sn", 0.6449, 0.623, 0.6679], ["O", 0.6804, 0.1794, 0.9126], ["O", 0.0179, 0.5238, 0.644], ["Sn", 0.6714, 0.5094, 0.934], ["O", 0.6105, 0.8412, 0.8074], ["O", 0.8591, 0.9156, 0.7465], ["O", 0.5457, 0.9913, 0.6409], ["O", 0.9455, 0.6438, 0.6981], ["Sn", 0.4898, 0.0234, 0.7249], ["O", 0.3088, 0.7566, 0.8098], ["O", 0.0132, 0.9926, 0.9602], ["Sn", 0.8599, 0.3314, 0.9343], ["O", 0.2666, 0.4151, 0.7343], ["O", 0.0932, 0.5725, 0.8512], ["O", 0.6428, 0.7897, 0.6425], ["Sn", 0.174, 0.9988, 0.6683], ["O", 0.148, 0.4394, 0.7917], ["O", 0.8688, 0.238, 0.7863], ["O", 0.5363, 0.9939, 0.8627], ["O", 0.1781, 0.6871, 0.9123], ["Sn", 0.3452, 0.6262, 0.7223], ["Sn", 0.028, 0.1873, 0.8816], ["Sn", 0.1804, 0.5277, 0.8903], ["O", 0.8371, 0.664, 0.9599], ["O", 0.6267, 0.9995, 0.753], ["Sn", 0.165, 0.2252, 0.7148], ["O", 0.4798, 0.6406, 0.6864], ["O", 0.6885, 0.6833, 0.9152], ["O", 0.8575, 0.0176, 0.9086], ["Sn", 0.2075, 0.8049, 0.7711], ["O", 0.8004, 0.6462, 0.6435], ["O", 0.0707, 0.0544, 0.8628], ["Sn", 0.8784, 0.9967, 0.679], ["O", 0.7323, 0.715, 0.7846], ["O", 0.1707, 0.3797, 0.862], ["O", 0.1258, 0.8281, 0.6416], ["O", 0.1904, 0.3413, 0.9617], ["O", 0.321, 0.7197, 0.6439], ["O", 0.0414, 0.6368, 0.7947], ["Sn", 0.6858, 0.1615, 0.6638], ["Sn", 0.3331, 0.3624, 0.9348], ["O", 0.5289, 0.8464, 0.9103], ["Sn", 0.6659, 0.8428, 0.7654], ["Sn", 0.6548, 0.5098, 0.7795], ["Sn", 0.5029, 0.8182, 0.6661], ["O", 0.6332, 0.2338, 0.7373], ["O", 0.51, 0.4903, 0.9601], ["Sn", 0.0259, 0.3714, 0.6676], ["O", 0.3599, 0.6578, 0.8635], ["O", 0.7624, 0.5783, 0.7405], ["Sn", 0.7893, 0.4384, 0.7157], ["O", 0.1884, 0.1884, 0.9124], ["O", 0.0029, 0.8387, 0.9165], ["O", 0.1476, 0.9101, 0.8033], ["O", 0.7009, 0.9995, 0.6844], ["O", 0.8412, 0.5024, 0.9159], ["O", 0.943, 0.4416, 0.7376], ["O", 0.9924, 0.5084, 0.9601], ["Sn", 0.5237, 0.6761, 0.8902], ["O", 0.0175, 0.3548, 0.9082], ["O", 0.1624, 0.3481, 0.6447], ["Sn", 0.0713, 0.7338, 0.8352], ["Sn", 0.0331, 0.9882, 0.7796], ["Sn", 0.9681, 0.4416, 0.7787], ["Sn", 0.4924, 0.9118, 0.8252], ["Sn", 0.481, 0.2884, 0.6674], ["O", 0.1686, 0.5498, 0.6916], ["Sn", 0.6761, 0.1862, 0.7771], ["O", 0.5019, 0.3332, 0.9173], ["O", 0.3492, 0.9854, 0.7539], ["O", 0.3283, 0.1375, 0.6415], ["Sn", 0.2419, 0.5508, 0.8281], ["O", 0.5258, 0.0793, 0.8041], ["O", 0.1293, 0.1655, 0.7547], ["Sn", 0.5134, 0.1689, 0.9345], ["O", 0.4308, 0.8373, 0.7048], ["O", 0.2244, 0.8972, 0.8551], ["O", 0.8329, 0.3313, 0.6854], ["O", 0.8455, 0.191, 0.961], ["Sn", 0.2183, 0.0618, 0.8387], ["O", 0.2245, 0.6654, 0.7482], ["O", 0.6282, 0.4476, 0.6914], ["O", 0.898, 0.7282, 0.8444], ["Sn", 0.6944, 0.0216, 0.8867], ["O", 0.0552, 0.8456, 0.7532], ["O", 0.671, 0.3354, 0.9593], ["O", 0.4939, 0.0085, 0.9602]]}, "definitions": "The barrier for holes is the channel's valence edge less the insulator's, and that for electrons is the insulator's conduction edge less the channel's. By our own rule, the glass's valence edge passes over one filled level for every 20 anions, which in oxides usually puts it 0.2 to 0.7 eV under the highest, and with nitrogen can put it further. Its conduction edge passes over up to as many empty levels that are spread over fewer than ten atoms.", "run_times": ["r²SCAN and HSE06 on the channel's crystal (4 atoms): 11 s on 16 vCPUs (Intel Xeon).", "melt, quench and vibrations of the glass with PET-MAD, 6 runs (111 atoms): 838 to 2,584 s each on 4 vCPUs (AMD EPYC, Intel Xeon).", "r²SCAN relaxation of the glass in the DFT code, 6 runs (111 atoms): 96 to 337 s each on 16 vCPUs (AMD EPYC).", "levels of the glass in the DFT code, once with HSE06 and twice with dielectric-dependent PBE0, 6 runs (111 atoms): 281 to 1,157 s each on 16 vCPUs (AMD EPYC, Intel Xeon).", "melt and quench of the insulator on the channel with PET-MAD, 10 runs (291 atoms): 908 to 3,306 s each on 16 vCPUs (AMD EPYC, Intel Xeon).", "r²SCAN relaxation of the stack in the DFT code, 10 runs (381 atoms): 415 to 918 s each on 16 vCPUs (AMD EPYC, Intel Xeon)."]}